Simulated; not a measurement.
{"formula": "Ca2Pd4AgSn3", "space_group": "P-4m2", "property": "plasma frequency and Fermi velocity", "method": {"name": "r²SCAN", "program": "The DFT code and BoltzTraP2 26.3.1", "known_error": "In our tests on 28 metals, its plasma frequencies missed the measured ones by 13% in the median and were mostly too high, most of all in the magnets Fe and FeSn, at 1.7 and 2.6 times the measured."}, "notes": ["BoltzTraP2 interpolated the bands from 594 irreducible k-points. The sums over the Fermi surface are at 300 K, without spin–orbit coupling. The plasma frequency is Drude's, unscreened. All electrons are taken to have one mean free path λ, which isn't calculated. Correlations that make electrons heavier are left out."], "values": {"plasma_frequency_eV": 5.03, "rms_fermi_velocity_1e5_m_per_s": 6.93, "resistivity_times_mean_free_path_1e-16_ohm_m2": 13.8, "lowest_plasma_frequency_eV": 4.02, "highest_plasma_frequency_eV": 5.46, "resistivity_times_mean_free_path_along_best_axis_1e-16_ohm_m2": 11.3, "resistivity_times_mean_free_path_along_worst_axis_1e-16_ohm_m2": 24.3}, "structure": {"cell": {"a": 4.381, "c": 11.318}, "sites": [["Ca", "2g", 0, 0.5, 0.2562], ["Pd", "1a", 0, 0, 0], ["Pd", "1b", 0.5, 0.5, 0], ["Pd", "2g", 0, 0.5, 0.642], ["Ag", "1c", 0.5, 0.5, 0.5], ["Sn", "1d", 0, 0, 0.5], ["Sn", "2g", 0, 0.5, 0.8699]], "relaxed_in": "r²SCAN", "starting_structure": "a calculated one from the Alexandria database"}, "ground_state": {"method": "r²SCAN", "program": "dft", "energy_above_hull_meV_per_atom": 49, "magnetic_order": "none"}, "notes_on_the_results": {"notes": ["The plasma frequency is 5.46 eV in the ab plane and 4.02 along c, with a root mean square of 5.03. On their own k-mesh, these sums have 0.44 states per eV and atom at the Fermi level.", "The resistivity times λ is 11.3 × 10⁻¹⁶ Ω m² in the ab plane and 24.3 along c, with a harmonic mean of 13.8."]}, "run_times": {"this_property": ["r²SCAN single point with band energies (10 atoms, 196 k-points, bands at 45 k-points): 40 s on 4 vCPUs (Intel Xeon).", "r²SCAN single point with band energies, 6 runs (10 atoms, 196 k-points): from 24 s (bands at 320 k-points) to 59 s (bands at 243 k-points) on 16 vCPUs, summing to 3.5 min.", "BoltzTraP2, band interpolation and Boltzmann transport, 4 runs (10 atoms, 9 bands): from 5 s (45 irreducible k-points) to 10 s (594 irreducible k-points) on 4 vCPUs (AMD EPYC), summing to 26 s.", "Together these used 60 vCPU-minutes."]}}